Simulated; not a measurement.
{"formula": "CeAsO4", "space_group": "P2_1/c", "property": "effective masses", "method": {"name": "r²SCAN+U without spin–orbit coupling or phonons, as the bare bands' conductivity masses, averaged over each edge's carriers at 300 K", "program": "The DFT code and BoltzTraP2 26.3.1"}, "notes": ["A carrier's mass is the harmonic mean over directions.", "The distance to the next band is the least at one k-point, among the states within 0.1 eV of the edge.", "A density-of-states mass is that of one band with both spins which would hold as many carriers.", "The moments are held in their order, which a real crystal may have lost at 300 K. Another order, even of nearly the same energy, can halve or double a heavy mass.", "Values are capped at 50 mₑ. A heavier mass is only rough, and the interpolation's noise can make it far too light.", "These masses can depend strongly on the U, and with the same U two codes differed by a quarter in one of our tests. Real carriers in such a crystal may hop as small polarons, which are left out.", "Coordinates of k are in the reciprocal axes of the conventional cell.", "The remaining notes are on the crystal's structure and ground state.", "A real form can lie above another if it is made at high pressure or temperature. DFT can also misrank two forms, as r²SCAN puts rutile above anatase, and hcp Co above bcc.", "In our tests on UO₂, CeO₂ and CeF₃, the gap in r²SCAN+U was about 1 to 3 eV too narrow (against the measured gaps in Chen and Kaltsoyannis, J. Phys. Chem. C 126, 11426, 2022; Lukens et al., Chemical Science, 2023; and Itoh et al., Journal of Luminescence, 2009).", "r²SCAN+U can choose the wrong magnetic order, or give one to a crystal that really has none."], "caution": "Some of these results are doubtful; see the notes after them.", "structure": {"cell": {"a": 6.739, "b": 7.185, "c": 8.397, "beta": 126.37}, "sites": [["Ce", "4e", 0.1829, 0.153, 0.2817], ["As", "4e", 0.3115, 0.6632, 0.1971], ["O", "4e", 0.1093, 0.6575, 0.6104], ["O", "4e", 0.1785, 0.0027, 0.7471], ["O", "4e", 0.3443, 0.6085, 0.0178], ["O", "4e", 0.3941, 0.2141, 0.1174]], "relaxed_in": "r²SCAN+U (U = 1 eV on Ce)", "starting_structure": "a measured one from the Crystallography Open Database"}, "values": {"electron_mass_mₑ": "over 50", "electron_masses_by_direction_mₑ": {"at 4° from a": "over 50", "along b": "over 50", "at 4° from the normal to the ab plane": "over 50"}, "electron_density_of_states_mass_mₑ": 34, "effective_density_of_conduction_states_at_300_K_per_cm3": 5e+21, "conduction_bottom_at": "near k = (0.16, 0.18, −0.47)", "distance_to_the_next_conduction_band_of_its_spin_eV": 0.0, "distance_to_the_conduction_bottom_of_the_other_spin_eV": 0.58, "hole_mass_mₑ": "over 50", "hole_masses_by_direction_mₑ": {"along b": "over 50", "at 6° from the normal to the ab plane": "over 50", "at 6° from a": "over 50"}, "hole_density_of_states_mass_mₑ": 26, "effective_density_of_valence_states_at_300_K_per_cm3": 3.3e+21, "valence_top_at": "near k = (0.45, 0.4, 0.02)", "distance_to_the_next_valence_band_of_its_spin_eV": 0.0, "distance_to_the_valence_top_of_the_other_spin_eV": 2.63}, "ground_state": {"method": "r²SCAN+U", "program": "dft", "energy_above_hull_meV_per_atom": 6, "magnetic_order": "ferromagnetic", "kind_of_order_is_decided_in_this_method": false}, "notes_on_the_results": {"notes": ["Electrons, whose edge lies at a point near k = (0.16, 0.18, −0.47): 120 mₑ at 4° from a, 170 along b and 260 at 4° from the normal to the ab plane, with a harmonic mean of 160. Their density-of-states mass, that of one band with both spins which would hold as many carriers as all their valleys do, is 34.2 mₑ. At the edge's own wavevector, the next band of its spin lies 0.02 eV higher. Among the states within 0.1 eV of the edge, that vertical distance falls to zero. The other spin's edge lies about 0.58 eV higher.", "Holes, whose edge lies at a point near k = (0.45, 0.4, 0.02): 69 mₑ along b, 98 at 6° from the normal to the ab plane and 310 at 6° from a, with a harmonic mean of 110. Their density-of-states mass, that of one band with both spins which would hold as many carriers as all their valleys do, is 25.6 mₑ. At the edge's own wavevector, the next band of its spin lies 0.02 eV lower. Among the states within 0.1 eV of the edge, that vertical distance falls to zero. The other spin's edge lies about 2.63 eV lower.", "HSE06 puts the conduction bottom at Γ, so the electrons' masses may differ from these.", "HSE06 puts the valence top at zone-boundary point k = (0.5, 0.5, −0.5), so the holes' masses may differ from these.", "The gap of these bands, 1.91 eV, is well under HSE06's, 4.19, so their edges may be other states than the real ones, or have other shapes.", "The conduction band may be cerium's 4f, which r²SCAN misplaces.", "A check of the slopes at some points suggests that the interpolation makes the electrons about 12% too heavy.", "A check of the slopes at some points suggests that the interpolation makes the holes about 10% too heavy.", "The remaining notes are on the crystal's structure and ground state.", "The crystal lies 6 meV per atom above another structure of this formula, one from the Materials Project in space group P2_1/c, which starts out like this one and relaxes to a lower minimum.", "The magnetic order is undecided, since the lowest states are too close to rank with confidence.", "The gap depends on the order: in r²SCAN+U and on the same k-points, another state, with opposed spins and no net moment, has a gap that is 0.05 eV wider.", "The lower structure of this formula is probably the crystal itself, calculated on other k-points, so the energy above the hull may be only their error."], "on_the_method": {"known_error": "We have no test on magnets or on bands as narrow as its electrons' and holes', whose masses depend strongly on the functional and the U, and whose real carriers often hop as small polarons."}}, "run_times": {"this_property": ["r²SCAN+U single point with band energies, 5 runs (24 atoms, 126 k-points, spin-polarised): from 87 s (bands at 53 k-points) to 9.1 min (bands at 320 k-points) on 16 vCPUs (AMD EPYC), summing to 21 min.", "BoltzTraP2, band interpolation and Boltzmann transport (24 atoms, 16 bands, 66 irreducible k-points): 6 s on 4 vCPUs (AMD EPYC).", "Together these used 5.7 vCPU-hours."]}}